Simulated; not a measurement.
{"formula": "Cs3Sb2(NO3)3F6", "space_group": "C2/c", "property": "refractive index and optical absorption", "method": {"name": "r²SCAN by independent particles, moved to HSE06's gap, without excitons, local fields, phonons or spin–orbit coupling", "program": "dft", "known_error": "In our tests on 54 crystals with direct gaps over 1.2 eV, it missed the refractive index measured below the gap by 3% on average, while Abbe numbers were about a quarter too high, and absorption near the edge was often only half the measured."}, "notes": ["If p, d or f levels of Sb form a band edge, spin–orbit coupling mixes them, which can brighten a weak or forbidden transition, though not one that parity forbids, and can shrink the spread between polarisations.", "The nitrate ion also absorbs light near 4.1 eV, by an excitation within the ion, which a band gap leaves out (in water at 303 nm: Holliman et al., 2017, Sci. Rep. 7, 11105).", "Coordinates of k are in the reciprocal axes of the conventional cell.", "The remaining notes are on the crystal's structure and ground state.", "The gap in r²SCAN is typically 20 to 30% too narrow, by our tests."], "values": {"refractive_index_at_long_wavelengths": 1.62, "electronic_permittivity": 2.64, "refractive_index_at_589_nm": 1.65, "refractive_index_at_589_nm_by_polarisation": {"at 28° from a": 1.62, "along b": 1.63, "at 27° from c": 1.7}, "birefringence_at_long_wavelengths": 0.064, "birefringence_at_589_nm": 0.074, "abbe_number": 32, "onset_of_direct_absorption_at_1_per_μm_eV": 4.7, "onset_above_band_gap_eV": 0.02, "onset_of_direct_absorption_at_10_per_μm_eV": 4.74, "direct_absorption_at_589_nm_per_μm": 0, "efficiency_of_an_ideal_solar_cell_0.5_μm_thick_by_direct_absorption_percent": 0.0}, "structure": {"cell": {"a": 22.103, "b": 7.617, "c": 9.897, "beta": 90.56}, "sites": [["Cs", "4a", 0, 0, 0], ["Cs", "8f", 0.1868, 0.1312, 0.3442], ["Sb", "8f", 0.1145, 0.3529, 0.7201], ["N", "4e", 0, 0.3868, 0.25], ["N", "8f", 0.1872, 0.3676, 0.9941], ["O", "4e", 0, 0.5556, 0.25], ["O", "8f", 0.0439, 0.3082, 0.2016], ["O", "8f", 0.1525, 0.2444, 0.9575], ["O", "8f", 0.1928, 0.4031, 0.1173], ["O", "8f", 0.2149, 0.4545, 0.9079], ["F", "8f", 0.073, 0.1281, 0.7496], ["F", "8f", 0.0892, 0.3351, 0.5296], ["F", "8f", 0.1833, 0.2078, 0.6625]], "relaxed_in": "r²SCAN", "starting_structure": "a measured one from the Crystallography Open Database"}, "ground_state": {"method": "r²SCAN", "program": "dft", "energy_above_hull_meV_per_atom": 87, "magnetic_order": "none"}, "notes_on_the_results": {"notes": ["Every transition is moved up by 1.00 eV, which makes the least direct gap 4.70 eV, as in HSE06. That is also its band gap, to within 0.02 eV.", "The transition across r²SCAN's least direct gap, at a point near k = (0, 0.33, 0), is forbidden or nearly so: its Kane energy 2|p|²/m is under 0.01 eV. The first transition at that point whose mean Kane energy is 1 eV or more lies 0.35 eV higher. But absorption is strong just above that gap, so the transition across the least direct gap doesn't describe the edge.", "Some polarisation reaches 1 per μm at 4.70 eV, and at 4.88 eV all of them do, a spread of 0.18 eV. The first polarisation lies at 5° from c and the last along b, 90° apart.", "Up to 12 eV, the mean ε₂, smoothed by 0.1 eV, has 6 peaks, of which the lowest in energy and the most prominent are 1.1 at 5.1 eV, 4.8 at 6.7 eV, 1.4 at 8.4 eV and 1.4 at 10.7 eV.", "The onsets share the error of HSE06's gap. In our tests on crystals other than halides to which it gave 4 to 6 eV, HSE06 missed 14 measured band gaps by 0.4 eV on average, nearly always too narrow, and 28 edges of absorption by as much, either way."]}, "run_times": {"this_property": ["HSE06 single point with band energies (46 atoms, 6 k-points, bands at 5 k-points): 30 s on 32 vCPUs (AMD EPYC).", "r²SCAN single point with independent-particle optics (46 atoms, 24 k-points, 12-point k-mesh for the optics, 332 bands, k·p interpolation between the k-points): 73 s on 16 vCPUs (AMD EPYC).", "r²SCAN single point with independent-particle optics (46 atoms, 24 k-points, 1 k-point for the optics, 88 empty bands): 34 s on 16 vCPUs (AMD EPYC).", "Together these used 45 vCPU-minutes."]}}